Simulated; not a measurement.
{"formula": "BiI3", "space_group": "P-31m", "property": "point defect", "of": {"defect": "Cr on Bi's site"}, "method": {"name": "DD-RSH-CAM supercell at one k-point, with the atoms held where r²SCAN+rVV10 left them after a search in PBEsol, and corrected for its size", "program": "VASP 6.6.1, with our DFT code for the band gap and the permittivities, and pydefect 0.10.1 for the correction", "known_error": "Only four levels of V to Ni in semiconductors were checked, which were 0.5 eV from measured ones on average and up to 1.2."}, "notes": ["Charges from +3 to −3 were calculated, in a supercell of 48 atoms whose images lie 13.0 Å apart. There, at one mean-value k-point, away from Γ, VASP relaxed 42 defect structures with PBEsol, and then, with r²SCAN+rVV10, the best at each charge that the defect held. A relaxation stops, often at its first step in the second functional, once it is predicted to gain under 4 meV more in the first or 8 meV in the second, and that gain is counted. One that runs out of steps may have up to 50 meV left. The size correction (after Kumagai and Oba) uses a static permittivity of 6.0 to 17.3 by axis.", "Only the nearest neighbours are listed, so longer bonds may be left out.", "The remaining notes are on the crystal's structure and ground state.", "Without spin–orbit coupling, the gap in r²SCAN+rVV10 of a compound of Pb, Bi or Po can be far wider than the real one, as it is in PbTe and Bi₂Te₃.", "With spin–orbit coupling a gap in r²SCAN+rVV10 is usually too narrow, so it needn't be nearer the real one than the gap without."], "caution": "Some of these results are doubtful; see the notes after them.", "values": {"host_band_gap_eV": 3.28, "stable_charges": [0, -1, -2], "transition_levels": [{"charges": "0/-1", "above_valence_band_eV": 1.42, "below_conduction_band_eV": 1.86}, {"charges": "-1/-2", "above_valence_band_eV": 2.87, "below_conduction_band_eV": 0.41}]}, "structure": {"cell": {"a": 7.532, "c": 7.001}, "sites": [["Bi", "2c", "1/3", "2/3", 0], ["I", "6k", 0.3336, 0, 0.2572]], "relaxed_in": "r²SCAN+rVV10", "starting_structure": "a calculated one from the Materials Project"}, "ground_state": {"method": "r²SCAN+rVV10", "program": "our DFT code", "energy_above_hull_meV_per_atom": 0, "magnetic_order": "none"}, "notes_on_the_results": {"notes": ["VASP then ran DD-RSH-CAM on seven of the defect's structures and on the perfect cell, with the atoms held. Those are the states that were stable in r²SCAN or might become so, with any other spin that lay lowest in PBEsol but that neither of the two could hold, and the hybrid hasn't tested any other charge. The valence-band top is the perfect cell's highest level, moved by r²SCAN's step from its k-point to the true top, and the gap of 3.3 eV is DD-RSH-CAM's by our DFT code. These values leave out spin–orbit coupling, which narrows the ground state's gap by 1.29 eV. DD-RSH-CAM's share of exact exchange falls from 100% at short range to 16% at long range, which is the inverse of the crystal's electronic permittivity, and is half way between at 0.4 Å.", "As the Fermi level rises through the gap, the defect's charge goes from 0 to −1, then −2. (0/−1) lies 1.42 eV above the valence-band top and 1.86 eV below the conduction-band bottom. (−1/−2) lies 2.87 eV above the valence-band top and 0.41 eV below the conduction-band bottom. No positive state was found to be stable in the gap (though the crossing (+2/0) lies only 0.04 eV inside the valence band).", "Counting from the valence-band top, the study from r²SCAN+rVV10's energies, in HSE06's gap of 2.9 eV, has (0/−1) at 1.96 eV; (−1/−2) at 2.69 eV. That puts (0/−1) 0.92 eV and (−1/−2) 0.19 eV below HSE06's conduction-band bottom.", "At a charge of 0, with three unpaired electrons and 89% of the atoms' spin on one Cr, it has 6 I at 2.76 Å, where Bi had 6 I at 3.09 Å. At a charge of −1, with four unpaired electrons and 97% of the atoms' spin on one Cr, it has 6 I at 2.76 to 3.02 Å, where Bi had 6 I at 3.09 Å. At a charge of −2, with three unpaired electrons and 79% of the atoms' spin on one Cr, it has 6 I at 2.81 to 3.15 Å, where Bi had 6 I at 3.09 Å.", "In DD-RSH-CAM some of the charge is in a band at a charge of +3 and +1, so those are left out.", "At a charge of +2, DD-RSH-CAM leaves a force of 1.0 eV/Å, net of any in the perfect cell, on an atom of a localised state that misses being stable by 0.08 eV, so that state might gain up to some tenths of an eV by relaxing.", "At a charge of −1, −2 and −3 at least one starting structure didn't settle, or rearranged the whole cell, and is left out. Where Cr has a partly filled d or f shell, its levels are less sure, since its structures and spins come from semilocal functionals, and a hybrid too can misplace such a shell.", "These further numbers aren't settled. States at a charge of +3 and +1 aren't counted, since some of the charge is in a band. If they are counted, then by DD-RSH-CAM's own states, at +3, +2, +1, 0, −1, −2 and −3, (+3/+1) lies 0.03 eV above the valence-band top, and (+1/0) lies 0.16 eV above the valence-band top. The energy of so spread a hole depends on the cell. At its one k-point, the perfect crystal's highest filled level lies 0.04 eV below the valence-band top, and the hole gains up to 0.23 eV by exchange with itself.", "The study in r²SCAN doesn't count a charge of −2, since a carrier is too loosely held there. By that study one electron traps itself in the perfect crystal, and gains 0.20 eV. So the last electron may belong or pass to the host, and that charge may not be stable."]}, "run_times": {"this_property": ["Our DFT code, r²SCAN DFPT permittivity and Born charges with their ground state (8 atoms, 4×4×4 k-mesh, further k-points of its own for the field's response): 29 s on 16 vCPUs (AMD EPYC).", "Our DFT code, RPA@r²SCAN dielectric matrix at one q-point with its ground state (8 atoms, 2 k-points, 1,435 empty bands, 150 eV screening cutoff): 63 s on 16 vCPUs (Intel Xeon).", "Our DFT code, DD-RSH-CAM single point (8 atoms, 36 k-points): 83 s on 16 vCPUs (Intel Xeon).", "Our DFT code, r²SCAN single point, 2 runs (8 atoms): 8 s (36 k-points) and 12 s (150 k-points) on 4 vCPUs (AMD EPYC).", "Our DFT code, r²SCAN single point with band energies, 3 runs (8 atoms, 36 k-points): from 8 s (bands at 3 k-points) to 15 s (bands at 38 k-points) on 4 vCPUs (AMD EPYC), summing to 34 s.", "Our DFT code, HSE06 single point (8 atoms, 36 k-points): 43 s on 16 vCPUs (AMD EPYC).", "Our DFT code, r²SCAN single point with band energies (8 atoms, 4×4×4 k-mesh, bands at 4 k-points): 11 s on 4 vCPUs (AMD EPYC).", "Our DFT code, r²SCAN DFPT Γ-point phonons, permittivity and Born charges with their ground state (8 atoms, 4×4×4 k-mesh, further k-points of its own for the field's response): 37 s on 16 vCPUs (AMD EPYC).", "pydefect, finite-size charge corrections, 49 runs: 2 to 4 s each on 4 vCPUs, summing to 2.0 min.", "Its runs, timed or not, include those on the perfect crystal, and the semilocal search for the defect's structures."]}}